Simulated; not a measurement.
{"formula": "CdIn4Sb4Se", "space_group": "R3m", "property": "surface energy and work function", "of": {"face": "(1 1 -2 0)", "termination": "CdIn4Sb4Se, with CdIn4Sb4Se at 2.29 Å beneath it as cut"}, "method": {"name": "r²SCAN+rVV10 on a slab", "program": "dft", "known_error": "In our r²SCAN tests, work functions were 0.2 eV too low on average and up to 0.7 (37 faces of 16 crystals), and five elements' mean surface energies within 21% of measurement; compounds' are untested."}, "notes": ["The surface stress is rough: in our test on one face of a metal, it went from 0.8 to 1.9 N/m with the mesh and the thickness.", "The cut breaks 5.5 In–Sb (2.80 to 2.81 Å) and 1.4 Cd–Se (2.77 Å) bonds per nm², for the two new faces together.", "The slab is bare and stoichiometric. A learned potential (PET-OMat) chose its cut and starting positions, from which r²SCAN+rVV10 relaxed it. A reconstruction may have been missed, and no other thickness was tried.", "The values leave out spin–orbit coupling."], "caution": "Some of these results are doubtful; see the notes after them.", "values": {"surface_energy_J_per_m2": 0.52, "work_function_eV": null, "tensile_surface_stress_averaged_over_directions_N_per_m": 0.4, "outer_atoms_move_out_from_slab_middle_A": {"Cd": -0.74, "In": -0.5, "Sb": 0.35, "Se": -0.19}}, "structure": {"cell": {"a": 4.57, "c": 55.59}, "sites": [["Cd", "3a", 0, 0, 0], ["In", "3a", 0, 0, 0.1983], ["In", "3a", 0, 0, 0.3957], ["In", "3a", 0, 0, 0.5997], ["In", "3a", 0, 0, 0.7968], ["Sb", "3a", 0, 0, 0.1473], ["Sb", "3a", 0, 0, 0.5487], ["Sb", "3a", 0, 0, 0.7458], ["Sb", "3a", 0, 0, 0.9501], ["Se", "3a", 0, 0, 0.3484]], "relaxed_in": "r²SCAN+rVV10", "starting_structure": "a calculated one, made by putting other elements into a structure from the Materials Project or the Crystallography Open Database and relaxing it with the learned potential PET-OMat", "slab": {"atoms": 50, "thickness_A": 11.4, "surface_cell": {"a": 7.92, "b": 18.72, "gamma": 81.9}}}, "ground_state": {"method": "r²SCAN+rVV10", "program": "dft", "energy_above_hull_meV_per_atom": 18, "magnetic_order": "none"}, "notes_on_the_results": {"notes": ["The crystal has next to no gap, but the slab has one of 0.99 eV, and its Fermi level is taken at the middle of that. So its levels are unreliable, and aren't given as values.", "The remaining notes are on the crystal's structure and ground state.", "In r²SCAN+rVV10, a gap as narrow as this crystal's is often half the real one, or less."]}, "run_times": {"this_property": ["The learned potential PET-OMat, first guess at the structure, which DFT may not use (10 atoms): 11 s on 4 vCPUs (AMD EPYC).", "The learned potential PET-OMat, screening and relaxations of candidate slabs, 3 runs (at most 112 atoms): from 24 s (1 face) to 6.3 min (14 faces) on 16 vCPUs (Intel Xeon), summing to 8.8 min.", "r²SCAN+rVV10 relaxation in a fixed cell, 6 runs (cell with vacuum): from 19 s (10 atoms, 64 k-points, 5 steps) to 6.8 min (60 atoms, 8 k-points, 8 steps) on 16 vCPUs (AMD EPYC), summing to 20 min.", "r²SCAN+rVV10 single point (50 atoms, 21 k-points, cell with vacuum): 7 s on one H100 GPU.", "r²SCAN+rVV10 single point, 3 runs (10 atoms): from 27 s (144 k-points, cell with vacuum) to 3.2 min (609 k-points) on 4 vCPUs (AMD EPYC), summing to 4.4 min.", "r²SCAN+rVV10 single point, 5 runs: from 35 s (10 atoms, 576 k-points) to 3.7 min (60 atoms, 18 k-points, cell with vacuum) on 16 vCPUs (AMD EPYC), summing to 13 min.", "r²SCAN+rVV10 single point with band energies, 4 runs (cell with vacuum): from 4.9 min to 5.7 min (both of those: 60 atoms, 18 k-points, bands at 10 k-points) on 16 vCPUs, summing to 21 min.", "Together these used 17 vCPU-hours and 7 s of an H100.", "These runs were for 6 cuts of its faces together."]}}